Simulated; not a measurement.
{"formula": "Zn2(SeO4)(TeO3)", "space_group": "P2_1", "property": "orbital make-up of the electronic states", "method": {"name": "r²SCAN, with Löwdin's projections of the states", "program": "our DFT code", "known_error": "In our tests on 61 crystals, our DFT code and VASP agreed within 0.05 eV on a centre and 1 point on a share nine times in ten, but another choice of orbitals often changes a share by 10 to 60% of itself, and typically moves a centre by 0.1 eV, or by 0.3 for an early metal's d and 0.7 for a metal's p."}, "notes": ["Our DFT code projects the states on free atoms' orbitals, made orthogonal by Löwdin's method, and our own script averages over energy, so counts and shares are approximate.", "A shell's centre is the mean energy of the middle 80% of its filled states, over all its element's atoms, and its marks are the means around their 10% and 90% points. Its count includes its share of the bonds, so a formally empty shell has one too.", "What a shell has below the lowest energy that is counted, as in the 2s bands of N, O and F, is left out, so its count can be short.", "In our tests against measurement (in arXiv:1505.05245 and arXiv:2007.11150), r²SCAN put the d states of Zn and Cd 1.6 to 3.2 eV too high.", "Energies are from the valence-band top, and states are counted down to −12 eV, or −17 for Zn 3d and Te 5s. A shell may have gaps between its marks, so its centre is a mean and needn't be a level. Weight in a distant band can pull a mark far out, and the centre too.", "The shares of the highest filled and the lowest empty state are means over any states that are degenerate with them. Those within 0.3 eV can differ, since a flatter band nearby can outweigh that state.", "These states are calculated without spin–orbit coupling, which would split Se 4p and Te 5p.", "The remaining notes are on the crystal's structure and ground state.", "The gap in r²SCAN is typically 20 to 30% too narrow, by our tests."], "caution": "Some of these results are doubtful; see the notes after them.", "values": {"filled_shells": {"Zn 3d": {"electrons_per_atom": 9.9, "centre_eV": -3.87, "lower_mark_eV": -5.1, "upper_mark_eV": -1.8}, "Te 5s": {"electrons_per_atom": 1.4, "centre_eV": -7.65, "lower_mark_eV": -9.7, "upper_mark_eV": -0.6}, "Te 5p": {"electrons_per_atom": 1.9, "centre_eV": -3.74, "lower_mark_eV": -5.9, "upper_mark_eV": -0.7}, "Se 4p": {"electrons_per_atom": 1.4, "centre_eV": -5.67, "lower_mark_eV": -6.5, "upper_mark_eV": -2.9}, "O 2p": {"electrons_per_atom": 5.0, "centre_eV": -2.53, "lower_mark_eV": -6.3, "upper_mark_eV": -0.4}}, "shares_within_0.3_eV_of_the_valence_band_top_percent": {"O 2p": 77, "Zn 3d": 13, "Te 5p": 4, "Te 5s": 4, "the rest": 3}, "shares_within_0.3_eV_of_the_conduction_band_bottom_percent": {"O 2p": 30, "Te 5p": 16, "Se 4p": 1, "the rest": 52}, "shares_of_the_highest_filled_state_percent": {"O 2p": 76, "Zn 3d": 15, "Te 5p": 3, "Te 5s": 3, "the rest": 2}, "shares_of_the_lowest_empty_state_percent": {"O 2p": 26, "Te 5p": 8, "Se 4p": 1, "the rest": 64}}, "structure": {"cell": {"a": 5.189, "b": 8.184, "c": 7.206, "beta": 101.9}, "sites": [["Zn", "2a", 0.0084, 0, 0.2441], ["Zn", "2a", 0.4587, 0.1928, 0.0202], ["Te", "2a", 0.0083, 0.9157, 0.8284], ["Se", "2a", 0.4568, 0.2977, 0.5766], ["O", "2a", 0.1806, 0.7109, 0.8498], ["O", "2a", 0.2142, 0.3762, 1.0005], ["O", "2a", 0.2378, 0.8493, 0.4312], ["O", "2a", 0.2478, 1.0015, 0.0438], ["O", "2a", 0.2902, 0.4601, 0.616], ["O", "2a", 0.31, 0.2241, 0.3665], ["O", "2a", 0.4605, 0.1536, 0.7381]], "relaxed_in": "r²SCAN", "starting_structure": "a calculated one from the Open Quantum Materials Database"}, "ground_state": {"method": "r²SCAN", "program": "our DFT code", "energy_above_hull_meV_per_atom": 38, "magnetic_order": "none"}, "notes_on_the_results": {"notes": ["The rest of the states lies in shells that aren't named, such as most elements' outer s, or in no orbital, as between the atoms. At the conduction-band bottom it is so large that the named shells are a poor description. Most metals' empty p shells aren't projected on, so their neighbours' counts and shares take in part of that weight."]}, "run_times": {"this_property": ["Our DFT code, r²SCAN single point with density of states (22 atoms, 60 k-points, 616-point k-mesh for the density of states): 73 s on 16 vCPUs (AMD EPYC)."]}}